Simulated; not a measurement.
{"formula": "Eu2Os3B5", "space_group": "C2", "property": "surface energy and work function", "of": {"face": "(0 0 1)", "terminations": ["half a plane of Eu, with B at 0.51 Å beneath it as cut", "half a plane of Eu, with B at 0.76 Å beneath it as cut"]}, "method": {"name": "r²SCAN on a slab", "program": "dft", "known_error": "In our r²SCAN tests on four faces of Fe and Ni, work functions were 0.25 to 1.0 eV too low, and Fe's mean surface energy matched measurement; other magnets' are untested."}, "notes": ["The slab was started in the crystal's magnetic order, and no other was tried at the face.", "The surface stress is rough: in our test on one face of a metal, it went from 0.8 to 1.9 N/m with the mesh and the thickness.", "The moments are sizes, for each element's outermost atoms, however deep those lie. Each is within a sphere whose radius is about 0.4 of its atom's shortest bond, so a change in that bond at the face changes the value by that alone.", "The cut leaves half of one plane on each side, and a face that ends in a whole plane can have very different values.", "The slab's two sides differ, so its energy and stress are their means, and any pair of numbers is in the order of the terminations.", "The slab is bare and stoichiometric. A learned potential (PET-OMat) chose its cut and starting positions, from which r²SCAN relaxed it, with its middle held. A reconstruction may have been missed, and no other thickness was tried.", "The values leave out spin–orbit coupling.", "The remaining notes are on the crystal's structure and ground state.", "r²SCAN puts Eu's filled 4f levels too high, which narrows the gap of a compound of divalent Eu or closes it, and its volume can be 5% too small. It also binds trivalent Eu too weakly, by about 0.6 eV for each Eu atom beyond its usual error, in our test against measurement.", "r²SCAN can choose the wrong magnetic order in a metal."], "values": {"mean_surface_energy_J_per_m2": 2.02, "work_function_eV": [3.22, 3.02], "mean_tensile_surface_stress_averaged_over_directions_N_per_m": 1.6, "outer_atoms_move_out_from_slab_middle_A": [{"Eu": 0.02}, {"Eu": -0.04}], "moment_within_spheres_of_topmost_atoms_μB": [{"Eu": 6.72}, {"Eu": 6.78}], "their_moment_within_spheres_in_the_crystal_μB": [{"Eu": 6.61}, {"Eu": 6.61}]}, "structure": {"cell": {"a": 10.685, "b": 4.059, "c": 8.054, "beta": 125.23}, "sites": [["Eu", "4c", 0.165, 0, 0.7648], ["Os", "2a", 0, 0.2157, 0], ["Os", "4c", 0.1326, 0.4848, 0.4042], ["B", "2b", 0, 0.4946, 0.5], ["B", "4c", 0.0259, 0.7223, 0.12], ["B", "4c", 0.1456, 0.0011, 0.3129]], "relaxed_in": "r²SCAN", "starting_structure": "a measured one from the Crystallography Open Database", "slab": {"atoms": 40, "thickness_A": 13.2, "surface_cell": {"a": 4.06, "b": 10.69, "gamma": 90.0}}}, "ground_state": {"method": "r²SCAN", "program": "dft", "energy_above_hull_meV_per_atom": 0, "magnetic_order": "antiferromagnetic"}, "notes_on_the_results": {"notes": ["The cut breaks 18.4 Eu–B (2.71 to 3.34 Å), 16.1 Eu–Os (3.15 to 3.43 Å), 9.2 Os–B (2.11 to 2.24 Å), 6.9 Eu–Eu (3.64 to 3.72 Å), 4.6 B–B (1.74 Å) and 4.6 Os–Os (2.91 Å) bonds per nm², besides 2.3 Eu–B (3.52 Å) contacts, for the two new faces together.", "Another cut of this face gives 1.94 J/m², as the mean of its two sides.", "The remaining notes are on the crystal's structure and ground state.", "Spin–orbit coupling takes the ground state's density of states at the Fermi level from 0.57 to 0.70 per eV per atom."]}, "run_times": {"this_property": ["The learned potential PET-OMat, first guess at the structure, which DFT may not use (20 atoms): 10 s on 4 vCPUs (AMD EPYC).", "The learned potential PET-OMat, screening and relaxations of candidate slabs, 4 runs: from 48 s (at most 96 atoms, 1 face) to 4.0 min (at most 96 atoms, 12 faces) on 16 vCPUs, summing to 8.5 min.", "r²SCAN relaxation in a fixed cell, 5 runs (spin-polarised, cell with vacuum): from 72 s (20 atoms, 63 k-points, 7 steps) to 12 min (80 atoms, 15 k-points, 9 steps) on 16 vCPUs, summing to 22 min.", "r²SCAN single point, 10 runs (spin-polarised): from 1.9 min (40 atoms, 70 k-points, cell with vacuum) to 9.4 min (80 atoms, 35 k-points, cell with vacuum) on 16 vCPUs, summing to 41 min.", "Together these used 19 vCPU-hours.", "These runs were for 5 cuts of its faces together."]}}